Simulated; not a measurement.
{"subject": "Diffusion of one Cu adatom at a close-packed step, with In in every second site of its edge, of Cu(100)", "series": ["Cu adatoms at a close-packed step of Cu(100), with a solute in its edge, in which the solute changes"], "substrate": "The cell has Cu₇₈In₂ and one adatom, in 10.07 × 11.54 Å at 84°, and is 22.9 Å high. It was cut from the fcc crystal (a = 3.561 Å in r²SCAN+rVV10), with close-packed rows along x, and its lowest 40 atoms are held. The slab is the vicinal (9 1 1) face, whose straight steps have no kinks and lie only four or five rows apart. The added element's arrangement is a chosen model, and wasn't compared with others, such as mixed, clustered or misfitted ones. The clean slab was relaxed in each semilocal method, also from one random shake, which found nothing lower by over 0.02 eV. No other reconstruction was tried, whatever the real face does.", "method": {"r²SCAN+rVV10": "Plane-wave PAW in the DFT code, with a cutoff of 450 eV (the middle of a smooth one), 3 × 3 k-points centred on Γ, Gaussian smearing of 0.15 eV extrapolated to zero, and a dipole correction. Sites and saddles were run without spin, unless a test of each found a lower magnetic state. Each site and saddle is converged to 0.03 eV/Å on DFT's own forces, and each saddle's DFT curvature along its path is negative or nearly zero, unless a doubt says otherwise. Forces had an SCF tolerance of 1e-6 eV an atom, which is looser than the default. Each energy had the default, and the program's search for lower electronic states.", "PBEsol": "Converged in the same way at its own lattice constant (+0.1%), with a cutoff of 420 eV. Its points began at r²SCAN+rVV10's, and it had no search of its own for other sites or paths.", "RPBE": "Converged in the same way at its own lattice constant (+3.2%), with a cutoff of 420 eV. r²SCAN+rVV10's points didn't give its barriers, so it had a search of its own, from those paths.", "search": "The learned potential PET-MAD-S v1.6.0, corrected to this case's 45 r²SCAN+rVV10 points, proposed the structures. From 35 unlike places it found 8 sites and traced 13 paths between sites, and 4 exchanges with one surface atom, of which DFT followed the lowest if it came within about 0.6 eV of the hops. Every energy here is DFT's, but which sites a saddle joins, and the stability of each point in other directions, rest on that corrected potential.", "left_out": "The energies have no zero-point or thermal part, and no spin–orbit coupling. The cell is neutral, and the surface has no defects but those named."}, "known_errors": ["Against 5 measured barriers along steps, r²SCAN+rVV10's median error is 35% (0.27 eV), and against 10 measured Ehrlich–Schwoebel barriers it is 0.15 eV (120% of their mean size), with 0.68 eV the worst. PBEsol's are 39% and 136%, and RPBE's 30% and 98%. Always guessing the median measured value would err by 18% and 0.05 eV (44%), so both miss our marks. It was noticed afterwards that one measured descent probably counts from a trap at the step's brink. Counted so, r²SCAN+rVV10's median error falls to 0.10 eV (85%), which still misses. Real steps have kinks, at which descent can be easier. On flat faces, mostly of metals, r²SCAN+rVV10's barriers have a median error of 26% against 87 measurements, which misses our mark of 20%.", "Against 26 measured adsorption energies of metal atoms, nearly all on metals, r²SCAN+rVV10's median error is 26% (0.53 eV; always guessing the measured median gives 15%), and it binds too strongly in 21. That misses our mark of 10%.", "A harder search from other starts, begun on another potential, was made for 7 random cases of this sort (1 slower one had not ended, and may do worse). It changed none of 27 barriers by over 0.03 eV, and 1 more had a value in only one of the searches. Rearranged structures are only met by chance, and it met one over 0.1 eV below the usual search's lowest in none of those cases.", "In 4 random cases at steps, one more layer with a finer k-mesh and more vacuum changed barriers by a mean of 0.02 eV (4% of their mean size) and at most 0.05 eV, and adsorption energies by a mean of 0.01 eV (1% or less of their mean size) and at most 0.01 eV. It changed one case's Ehrlich–Schwoebel barriers by more, from +0.09 to -0.06 eV by a hop, and from -0.07 to -0.16 by exchange. Wider terraces weren't tried. "], "meanings": "An adsorption energy is from the clean slab and the free atom, and is negative where the atom binds. The terrace's hop runs along the step, between the first and second rows behind the edge's own. A barrier for descending counts from the lowest site at the brink, or from the terrace's if the brink has none. An Ehrlich–Schwoebel barrier is the descent's saddle less that of the terrace's hop. In an exchange the adatom takes the place of an atom of the edge, and pushes it out to the step's foot. Exchange on the terrace and along the foot isn't covered, though on some (100) faces it is the terrace's easier move.", "doubts": ["Some of these results are doubtful; see the notes after them."], "energies_eV": {"barrier for hopping on the terrace": {"r²SCAN+rVV10": 0.618, "PBEsol": 0.627, "RPBE": 0.51}, "barrier for hopping along the step's foot": {"r²SCAN+rVV10": 0.464, "PBEsol": 0.464, "RPBE": 0.379}, "barrier for descending by a hop": {"r²SCAN+rVV10": 0.722, "PBEsol": 0.739, "RPBE": 0.549}, "Ehrlich–Schwoebel barrier, by a hop": {"r²SCAN+rVV10": 0.196, "PBEsol": 0.192, "RPBE": 0.092}, "barrier for descending by exchange": {"r²SCAN+rVV10": 0.197, "PBEsol": 0.222, "RPBE": 0.172}, "Ehrlich–Schwoebel barrier, by exchange": {"r²SCAN+rVV10": -0.328, "PBEsol": -0.325, "RPBE": -0.284}, "energy at the step's foot, from the terrace": {"r²SCAN+rVV10": -0.486, "PBEsol": -0.472, "RPBE": -0.353}, "adsorption energy at the step's foot": {"r²SCAN+rVV10": -3.909, "PBEsol": -3.848, "RPBE": -2.871}, "adsorption energy in the rearranged structure": {"r²SCAN+rVV10": -4.072}}, "agreement_between_methods": ["The barrier for hopping along the step's foot spans 0.085 eV among these 3 methods, or 20% of their mean size.", "The adsorption energy at the step's foot spans 1.038 eV among these 3 methods, or 29% of their mean size.", "Of descent by a hop and descent by exchange, descent by exchange is lower in r²SCAN+rVV10, PBEsol and RPBE.", "They agree on the sign of each energy that more than one of them gives."], "sites_and_saddles_in_r²SCAN+rVV10": {"terrace site": {"nearest_neighbours_A": "1 Cu at 2.37, 1 Cu at 2.38, 2 Cu at 2.39", "distance_beyond_the_edge's_row_A": -3.75, "height_over_the_edge's_row_A": 1.63, "most_displaced_atom_of_the_slab": "Cu, by 0.05 Å", "adatom's_Bader_charge_e": -0.02, "adatom's_Hirshfeld_moment_muB": 0.0, "change_in_the_work_function_eV": -0.12, "atoms_around_the_adatom_A": "Cu 0.00 0.00 0.00; Cu 1.29 1.46 -1.36; Cu -1.28 -1.01 -1.74; Cu 1.28 -1.03 -1.74; Cu -1.28 1.50 -1.35; Cu 0.00 0.53 -3.30; Cu 0.00 -1.96 -3.67; Cu -2.51 0.53 -3.29; Cu 2.52 0.53 -3.29; Cu 0.00 3.02 -2.91"}, "saddle on the terrace": {"energy_over_the_terrace_site_eV": 0.618, "nearest_neighbours_A": "1 Cu at 2.28, 1 Cu at 2.29", "distance_beyond_the_edge's_row_A": -3.72, "height_over_the_edge's_row_A": 1.87, "most_displaced_atom_of_the_slab": "Cu, by 0.07 Å", "adatom's_Bader_charge_e": 0.01, "adatom's_Hirshfeld_moment_muB": 0.0, "change_in_the_work_function_eV": -0.19, "adatom's_rough_share_of_the_motion_along_the_path": 0.94, "atoms_around_the_adatom_A": "Cu 0.00 0.00 0.00; Cu 0.00 1.56 -1.66; Cu 0.00 -1.01 -2.05; Cu 2.48 1.41 -1.57; Cu -2.48 1.42 -1.57; Cu -2.49 -1.01 -1.96; Cu 2.49 -1.02 -1.97; Cu 1.27 0.54 -3.55; Cu -1.27 0.54 -3.55; Cu 0.00 3.99 -1.27; Cu 0.00 -3.46 -2.38"}, "site at the brink": {"energy_over_the_terrace_site_eV": 0.093, "nearest_neighbours_A": "1 Cu at 2.35, 1 Cu at 2.40, 1 Cu at 2.42, 1 In at 2.56", "distance_beyond_the_edge's_row_A": -1.36, "height_over_the_edge's_row_A": 1.7, "most_displaced_atom_of_the_slab": "In, by 0.23 Å", "adatom's_Bader_charge_e": -0.06, "adatom's_Hirshfeld_moment_muB": 0.0, "change_in_the_work_function_eV": -0.12, "atoms_around_the_adatom_A": "Cu 0.00 0.00 0.00; Cu 1.18 -0.90 -1.83; Cu 1.10 1.60 -1.42; Cu -1.37 -0.89 -1.77; In -1.46 1.88 -0.94; Cu -0.13 0.68 -3.36; In 3.62 1.68 -1.01; Cu -0.13 -1.81 -3.72; Cu 2.38 0.67 -3.34; Cu 1.13 -3.35 -2.20; Cu 3.67 -0.91 -1.82"}, "saddle of the descent by a hop": {"energy_over_the_terrace_site_eV": 0.815, "nearest_neighbours_A": "1 Cu at 2.22", "distance_beyond_the_edge's_row_A": 0.8, "height_over_the_edge's_row_A": 1.91, "most_displaced_atom_of_the_slab": "In, by 0.18 Å", "adatom's_Bader_charge_e": -0.03, "adatom's_Hirshfeld_moment_muB": 0.0, "change_in_the_work_function_eV": -0.2, "adatom's_rough_share_of_the_motion_along_the_path": 0.94, "atoms_around_the_adatom_A": "Cu 0.00 0.00 0.00; Cu -0.04 -0.54 -2.15; In 2.42 -0.34 -1.42; In -2.50 -0.35 -1.42; Cu -0.04 -2.98 -2.38; Cu 1.23 1.10 -3.47; Cu -1.30 1.10 -3.47"}, "saddle of the descent by exchange": {"energy_over_the_terrace_site_eV": 0.29, "nearest_neighbours_A": "1 Cu at 2.29, 1 Cu at 2.34, 1 Cu at 2.51, 1 In at 2.56", "distance_beyond_the_edge's_row_A": -0.9, "height_over_the_edge's_row_A": 1.2, "most_displaced_atom_of_the_slab": "In, by 1.30 Å, with its neighbours 1 Cu at 2.56, 1 Cu at 2.59, 1 Cu at 2.63, 1 Cu at 2.78, 1 Cu at 2.87 Å", "adatom's_Bader_charge_e": -0.07, "adatom's_Hirshfeld_moment_muB": 0.0, "change_in_the_work_function_eV": -0.04, "adatom's_rough_share_of_the_motion_along_the_path": 0.55, "atoms_around_the_adatom_A": "Cu 0.00 0.00 0.00; Cu -0.89 -1.54 -1.44; Cu 1.72 1.22 -1.01; Cu 1.66 -1.34 -1.33; In -0.79 2.41 -0.31; Cu 0.43 0.15 -2.85; Cu -3.14 1.09 -1.00; Cu -2.03 0.12 -2.91; Cu 0.51 2.67 -2.58; Cu -3.35 -1.38 -1.39; Cu 0.46 -2.35 -3.31; Cu 2.97 0.15 -2.89"}, "site at the step's foot": {"energy_over_the_terrace_site_eV": -0.486, "nearest_neighbours_A": "2 Cu at 2.38, 1 Cu at 2.45, 1 Cu at 2.46, 1 Cu at 2.47", "distance_beyond_the_edge's_row_A": 2.45, "height_over_the_edge's_row_A": -0.06, "most_displaced_atom_of_the_slab": "Cu, by 0.07 Å", "adatom's_Bader_charge_e": 0.0, "adatom's_Hirshfeld_moment_muB": 0.0, "change_in_the_work_function_eV": -0.05, "atoms_around_the_adatom_A": "Cu 0.00 0.00 0.00; Cu 1.29 -0.87 -1.80; Cu -1.29 -0.87 -1.80; Cu 0.00 -2.43 -0.29; Cu -1.26 1.60 -1.38; Cu 1.26 1.61 -1.38; In 2.51 -2.32 0.15; Cu 0.00 0.64 -3.37; In -2.52 -2.32 0.15; Cu 0.00 -1.84 -3.75"}, "saddle along the step's foot": {"energy_over_the_terrace_site_eV": -0.021, "nearest_neighbours_A": "1 Cu at 2.28, 1 Cu at 2.42, 1 Cu at 2.60, 1 In at 2.62", "distance_beyond_the_edge's_row_A": 2.34, "height_over_the_edge's_row_A": 0.2, "most_displaced_atom_of_the_slab": "In, by 0.20 Å", "adatom's_Bader_charge_e": 0.0, "adatom's_Hirshfeld_moment_muB": 0.0, "change_in_the_work_function_eV": -0.06, "adatom's_rough_share_of_the_motion_along_the_path": 0.91, "atoms_around_the_adatom_A": "Cu 0.00 0.00 0.00; Cu -0.19 -0.73 -2.16; Cu -0.20 1.77 -1.64; Cu -1.37 -2.15 -0.51; In 1.14 -2.36 0.00; Cu 2.33 -0.71 -1.96; Cu 2.30 1.74 -1.62; Cu -2.69 -0.67 -1.99; Cu -2.70 1.77 -1.65; Cu 1.09 0.79 -3.60; Cu -1.45 0.80 -3.61; Cu -0.17 -3.23 -2.43"}, "rearranged structure": {"energy_over_the_terrace_site_eV": -0.648, "nearest_neighbours_A": "4 Cu at 2.45, 1 Cu at 2.47, 2 Cu at 2.53, 1 In at 2.65", "distance_beyond_the_edge's_row_A": -0.03, "height_over_the_edge's_row_A": 0.01, "most_displaced_atom_of_the_slab": "In, by 2.47 Å, with its neighbours 1 Cu at 2.65, 1 Cu at 2.68, 1 Cu at 2.69, 2 Cu at 2.72 Å", "adatom's_Bader_charge_e": -0.12, "adatom's_Hirshfeld_moment_muB": 0.0, "change_in_the_work_function_eV": -0.06, "atoms_around_the_adatom_A": "Cu 0.00 0.00 0.00; Cu -1.26 -0.92 -1.89; Cu 1.26 -0.92 -1.89; Cu -2.45 0.05 0.01; Cu 2.45 0.04 0.01; Cu 0.00 -2.44 -0.36; Cu 1.29 1.59 -1.48; Cu -1.28 1.60 -1.48; In -0.01 2.55 0.71; Cu 0.00 0.62 -3.44; Cu -2.52 -2.42 -0.35; Cu 2.52 -2.43 -0.35"}}, "clean_surface": {"work_function_eV": {"r²SCAN+rVV10": 4.54, "PBEsol": 4.52, "RPBE": 4.21}}, "free_atom": {"moment_muB": {"r²SCAN+rVV10": 1.0, "PBEsol": 1.0, "RPBE": 1.0}}, "notes_on_the_results": {"doubts": ["The search met a structure in which the atom has gone beneath the surface, or displaced or reacted with its atoms, and which is 0.16 eV lower in r²SCAN+rVV10 and 0.16 eV lower in RPBE. So any barriers are those of a metastable adatom. In r²SCAN+rVV10 that structure is the exchange's end.", "In r²SCAN+rVV10 a path between sites leads down into a rearranged structure, on the corrected potential. It wasn't counted as a hop, so the atom may well sink or react before it hops, and no rates are given.", "The separate search in RPBE gave a lower barrier for descending by a hop. Its saddle isn't quite r²SCAN+rVV10's, so the difference may be a missed path's, and not the functional's."]}, "run_times": ["r²SCAN+rVV10 relaxation of a bulk metal in the DFT code (1 atoms): 8 s on 8 vCPUs (AMD EPYC).", "r²SCAN+rVV10 relaxation of a clean slab (80 atoms): 422 s on 16 vCPUs (AMD EPYC).", "search for sites and paths on the learned potential PET-MAD-S v1.6.0 (81 atoms): 511 s on 8 vCPUs (Intel Xeon).", "r²SCAN+rVV10 single points that steer the search in the DFT code, 6 runs (81 atoms): 122 to 161 s each on 16 vCPUs (AMD EPYC).", "search for sites and paths on the learned potential PET-MAD-S v1.6.0, corrected to the DFT points so far, 14 runs (81 atoms): 275 to 1,141 s each on 8 vCPUs (AMD EPYC, Intel Xeon).", "r²SCAN+rVV10 points that settle a minimum, and its search for lower states, in the DFT code, 6 runs (81 atoms): 376 to 405 s each on 16 vCPUs (AMD EPYC).", "r²SCAN+rVV10 points that settle a saddle, and its search for lower states, in the DFT code, 7 runs (81 atoms): 407 to 499 s each on 16 vCPUs (AMD EPYC).", "r²SCAN+rVV10 single point of a clean slab, with the search for lower states, in the DFT code (80 atoms): 401 s on 16 vCPUs (AMD EPYC).", "r²SCAN+rVV10 states of a free atom in the DFT code (1 atoms): 31 s on 8 vCPUs (AMD EPYC).", "r²SCAN+rVV10 single points for the adatom's vibrations in the DFT code, 6 runs (81 atoms): 195 to 264 s each on 16 vCPUs (AMD EPYC).", "PBEsol relaxation of a bulk metal in the DFT code (1 atoms): 7 s on 8 vCPUs (AMD EPYC).", "PBEsol relaxation of a clean slab, 2 runs (80 atoms): 47 to 261 s each on 16 vCPUs (AMD EPYC).", "PBEsol single point of a clean slab, with the search for lower states, in the DFT code (80 atoms): 253 s on 16 vCPUs (AMD EPYC).", "PBEsol states of a free atom in the DFT code (1 atoms): 11 s on 8 vCPUs (AMD EPYC).", "PBEsol points that settle a minimum, and its search for lower states, in the DFT code, 3 runs (81 atoms): 223 to 260 s each on 16 vCPUs (AMD EPYC).", "PBEsol points that settle a saddle, and its search for lower states, in the DFT code, 6 runs (81 atoms): 253 to 436 s each on 16 vCPUs (AMD EPYC).", "RPBE relaxation of a bulk metal in the DFT code (1 atoms): 6 s on 8 vCPUs (AMD EPYC).", "RPBE relaxation of a clean slab, 2 runs (80 atoms): 48 to 286 s each on 16 vCPUs (AMD EPYC).", "RPBE single point of a clean slab, with the search for lower states, in the DFT code (80 atoms): 391 s on 16 vCPUs (AMD EPYC).", "RPBE states of a free atom in the DFT code (1 atoms): 11 s on 8 vCPUs (AMD EPYC).", "RPBE points that settle a minimum, and its search for lower states, in the DFT code, 6 runs (81 atoms): 267 to 403 s each on 16 vCPUs (AMD EPYC).", "RPBE points that settle a saddle, and its search for lower states, in the DFT code, 8 runs (81 atoms): 347 to 563 s each on 16 vCPUs (AMD EPYC).", "RPBE single points that steer the search in the DFT code, 5 runs (81 atoms): 70 to 184 s each on 16 vCPUs (AMD EPYC).", "PBEsol points that settle a saddle, and its search for lower states, in the DFT code (81 atoms): 53 s on one H100.", "RPBE points that settle a saddle, and its search for lower states, in the DFT code, 3 runs (81 atoms): 32 to 57 s each on one H100.", "RPBE single points that steer the search in the DFT code, 6 runs (81 atoms): 10 to 20 s each on one H100.", "RPBE points that settle a minimum, and its search for lower states, in the DFT code, 3 runs (81 atoms): 27 to 40 s each on one H100.", "search for sites and paths on the learned potential PET-MAD-S v1.6.0, corrected to the DFT points so far, 3 runs (81 atoms): 344 to 371 s each on 16 vCPUs (AMD EPYC)."]}